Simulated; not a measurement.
{"formula": "InAl7N8", "space_group": "Cm", "property": "a dopant's or impurity's charge states, levels and formation energy", "of": {"defect": "interstitial H"}, "series": ["Guests between the atoms in InAl7N8 (Cm)", "H between the atoms in different crystals"], "results": {"r²SCAN": {"method": {"name": "r²SCAN supercell at one k-point, searched from several starting structures in PBEsol, corrected for its size, and set against HSE06's band edges, with the energies of the states that are stable or nearly so from a larger supercell of 128 atoms", "program": "VASP 6.6.1 for the supercells and the alignment of the band edges, and our DFT code for the host's permittivities, gap in HSE06 and competing phases, with our own scripts for the search, the relaxations and the size correction", "known_error": "As it's run here, 10 levels of interstitial hydrogen were 0.07 eV from measured ones on average, or 25% of their mean depth, and mostly too deep. The tests of the method as it's run here weren't blind: the calculation, and our rules for which values count, were refined after results on those cases had been seen, though nothing was fitted to them. With earlier builds and no larger supercell, a blind test passed our mark on hydrogen in eight semiconductors, whose depths were 0.07 eV from measured ones on average (17% of the mean depth). In wide gaps hydrogen came out deep where a shallow state is also seen. Formation energies were checked only for 8 interstitial 3d metals in Si, and were 0.43 eV (16%) from measured ones on average, and mostly too low.", "formation_energies": "They are VASP's, all lowered by 0.02 eV, which is our DFT code's difference from it on single points at a charge of +1, each with its own elements. That is because VASP's PAW files here are lighter."}, "values": {"host_band_gap_in_HSE06_eV": 4.53, "stable_charges": [1, -1], "transition_levels": [{"charges": "+1/-1", "above_valence_band_eV": 3.21, "below_conduction_band_eV": 1.32}], "formation_energy_with_fermi_level_at_valence_band_top_eV": {"+1": -0.92, "-1": 5.5}, "formation_energy_with_fermi_level_in_mid_gap_eV": 1.35, "growth_for_these_energies": {"favours_the_defect": "most", "chemical_potentials_from_elements_at_0_K_eV": {"H": -0.71}, "in_equilibrium_with": ["H₂ gas at 1000 K and 1 bar"]}}, "bader_charges": {"method": "Bader's partition of r²SCAN's density in our DFT code, on VASP's structures and spins, in units of e. They are usually much smaller than formal charges.", "by_the_cell's_charge": {"+1": {"guest": 0.25, "nearest_neighbours": [{"element": "N", "count": 1, "mean_charge": -1.97, "in_the_perfect_crystal": -2.48}]}, "−1": {"guest": -0.88, "nearest_neighbours": [{"element": "Al", "count": 3, "mean_charge": 2.5, "in_the_perfect_crystal": 2.49}]}}}, "second_code": {"method": "Our DFT code repeated the stable states in r²SCAN as single points on VASP's structures and spins, with its own PAW files and its own energies of the elements. It then searched each for a lower electronic state, with the spin free and the atoms held. The structures, the band edges, any change in a larger supercell and any hydrogen-like estimate are taken from the first calculation, so those aren't checked.", "levels_above_valence_band": {"(+1/−1)": {"VASP_eV": 3.21, "dft_eV": 3.22, "difference_as_percent_of_the_gap": 0.4}}, "formation_energy_from_the_elements_in_mid_gap": {"VASP_eV": 0.66, "dft_eV": 0.64, "difference_as_percent": -2.7}, "search_by_charge": {"+1": "It found no state more than 0.05 eV lower.", "−1": "It found no state more than 0.05 eV lower."}}, "g0w0": {"method": "Our DFT code ran G₀W₀ from r²SCAN, without spin–orbit coupling, on the host's own cell, with a k-mesh of 3×3×3, and on the defect's closed shells, with the supercell's 64 sites and one k-point. A closed shell's quasiparticle gives the level with the atoms held, and our own code corrects that for the cell's size, taking its charge as a point. VASP's energy of the relaxation that follows is added where an electron leaves, and subtracted where one arrives. A level that takes several electrons at once is the mean of its steps. These levels weren't converged in the cell's size or checked against measurements, and a d or f level can depend strongly on the functional from which G₀W₀ starts.", "host's_gap_eV": 5.17, "levels": {"(+1/−1)": {"r²SCAN's_level_as_percent_of_HSE06's_gap": 71, "no_value_in_G₀W₀": "Some of the charge went to a band."}}}}, "HSE06": {"method": {"name": "HSE06 supercell at one k-point, with the atoms relaxed from where r²SCAN left them after a search in PBEsol, and corrected for its size, with r²SCAN's changes of energy in a larger supercell of 128 atoms", "program": "Our DFT code, after the semilocal runs in VASP 6.6.1, with our own scripts for the search, the relaxations and the size correction", "known_error": "As it's run here, 10 levels of interstitial hydrogen were 0.06 eV from measured ones on average, or 23% of their mean depth. The tests of the method as it's run here weren't blind: the calculation, and our rules for which values count, were refined after results on those cases had been seen, though nothing was fitted to them. With an earlier build of VASP, no larger supercell and the atoms held, a blind test passed our mark on hydrogen in eight semiconductors, whose depths were 0.09 eV from measured ones on average (20% of the mean depth). In wide gaps hydrogen came out deep where a shallow state is also seen."}, "values": {"host_band_gap_eV": 4.54, "stable_charges": [1, -1], "transition_levels": [{"charges": "+1/-1", "above_valence_band_eV": 3.2, "below_conduction_band_eV": 1.34}]}}, "DD-RSH-CAM": {"method": {"name": "DD-RSH-CAM supercell at one k-point, with the atoms relaxed from where r²SCAN left them after a search in PBEsol, and corrected for its size, with r²SCAN's changes of energy in a larger supercell of 128 atoms", "program": "Our DFT code, after the semilocal runs in VASP 6.6.1, with our own scripts for the search, the relaxations and the size correction", "known_error": "As it's run here, 10 levels of interstitial hydrogen were 0.18 eV from measured ones on average, or 67% of their mean depth, and mostly too deep. We count that as a miss. The tests of the method as it's run here weren't blind: the calculation, and our rules for which values count, were refined after results on those cases had been seen, though nothing was fitted to them. With an earlier build of VASP, no larger supercell and the atoms held, a blind test passed our mark on hydrogen in eight semiconductors, whose depths were 0.13 eV from measured ones on average (29% of the mean depth). In wide gaps hydrogen came out deep where a shallow state is also seen."}, "values": {"host_band_gap_eV": 5.22, "stable_charges": [1, -1], "transition_levels": [{"charges": "+1/-1", "above_valence_band_eV": 3.81, "below_conduction_band_eV": 1.4}]}}}, "agreement": "The functionals r²SCAN, HSE06 and DD-RSH-CAM agree that this defect can turn positive (a donor level) or negative (an acceptor level), and that it is stable at a charge of +1 and −1. A level counts here however deep it is, and needn't dope the crystal. The one level that can be compared is (+1/−1): r²SCAN, HSE06 and DD-RSH-CAM put it 71%, 70% and 73% of the way up their gaps, and differ by 3% of the gap. These results aren't independent: the hybrids start from r²SCAN's structures and spins, or from each other's, and try no other charge, and r²SCAN takes HSE06's band edges.", "formation_energy_from_the_elements_in_mid_gap": {"about": "The guest comes from its element at 0 K, and any atom that it replaces returns to its own, so no compound limits their chemical potentials. The Fermi level is in the middle of HSE06's gap, and each method has its own lowest charge there. The elements have r²SCAN's structures and magnetic orders in each method, but for weak moments and moves worth under 0.05 eV, and any change that r²SCAN found in a larger supercell is added in each. Unless it's noted otherwise, the r²SCAN and rev-vdW-DF2 values are VASP's, shifted by our DFT code's difference from it on single points in r²SCAN. The HSE06 value comes from the same code and supercells as its levels, with no dispersion forces. The rev-vdW-DF2 value comes from single points in VASP on r²SCAN's structures and spins, at each charge within 0.5 eV of the lowest in r²SCAN. HSE06's and rev-vdW-DF2's formation energies haven't been checked against measurements.", "r²SCAN": {"program": "VASP, shifted towards our DFT code", "charge": 1, "energy_eV": 0.64}, "HSE06": {"program": "our DFT code", "charge": 1, "energy_eV": 0.62, "by_charge_with_fermi_level_at_valence_band_top_eV": {"+1": -1.65, "−1": 4.75}}, "rev-vdW-DF2": {"program": "VASP, shifted towards our DFT code", "charge": 1, "energy_eV": 0.86}, "agreement": {"on_the_sign": "they agree", "spread_eV": 0.24, "spread_as_percent_of_the_mean_size": 34}}, "explaining_quantities": {"about": "These are for the first supercell, and the charges that came out stable, except those whose energy is only an estimate. Each functional relaxes from the last one's structure, and stops once it's predicted to gain under 8 meV more (16 in r²SCAN, after its first step), so distances may be a few hundredths of an Å off its own minimum, or still the last one's. One k-point can split bonds that should be equal, by as much as 6% for a soft centre in a narrow gap, and so a splitting of that size doesn't show a real distortion. A guest's move off its site may be false too. Orbitals are Kohn–Sham ones at the supercell's one k-point, which misses the band edges, and count from that functional's own valence-band top with no correction for the cell's charge, so they aren't transition levels. The nearest atoms needn't all be bonded.", "host_band_edges_on_r²SCAN's_structure_with_the_mean_potentials_aligned": {"r²SCAN": {"valence_band_top_eV": 0.0, "conduction_band_bottom_eV": 3.81}, "HSE06": {"valence_band_top_eV": -0.63, "conduction_band_bottom_eV": 3.9}}, "host_static_permittivity_in_r²SCAN_principal_values": [8.3, 8.3, 9.5], "r²SCAN": {"moments_and_shares": "within VASP's atomic spheres", "by_charge": {"+1": {"nearest_atoms_Å": {"N": [1.02], "Al": [2.09, 2.29, 2.3]}, "largest_move_of_a_host_atom_Å": 0.84, "the_cell's_moment_μB": 0, "highest_filled_orbital": {"eV": -0.19, "percent_on_the_guest": 0}, "lowest_empty_orbital": {"eV": 4.52, "percent_on_the_guest": 1}}, "-1": {"nearest_atoms_Å": {"Al": [1.75, 1.76, 1.76], "N": [2.3]}, "largest_move_of_a_host_atom_Å": 0.15, "the_cell's_moment_μB": 0, "highest_filled_orbital": {"eV": 0.74, "percent_on_the_guest": 30}, "lowest_empty_orbital": {"eV": 4.77, "percent_on_the_guest": 0}}}}, "HSE06": {"moments_and_shares": "Hirshfeld's and Voronoi's, in our DFT code", "by_charge": {"+1": {"nearest_atoms_Å": {"N": [1.02], "Al": [2.11, 2.3, 2.3]}, "largest_move_of_a_host_atom_Å": 0.85, "the_cell's_moment_μB": 0, "highest_filled_orbital": {"eV": -0.21, "percent_on_the_guest": 0}, "lowest_empty_orbital": {"eV": 5.31, "percent_on_the_guest": 3}}, "-1": {"nearest_atoms_Å": {"Al": [1.77, 1.78, 1.78], "N": [2.31]}, "largest_move_of_a_host_atom_Å": 0.15, "the_cell's_moment_μB": 0, "highest_filled_orbital": {"eV": 0.81, "percent_on_the_guest": 34}, "lowest_empty_orbital": {"eV": 5.54, "percent_on_the_guest": 0}}}}, "DD-RSH-CAM": {"moments_and_shares": "Hirshfeld's and Voronoi's, in our DFT code", "by_charge": {"+1": {"nearest_atoms_Å": {"N": [1.01], "Al": [2.13, 2.29, 2.29]}, "largest_move_of_a_host_atom_Å": 0.86, "the_cell's_moment_μB": 0, "highest_filled_orbital": {"eV": -0.21, "percent_on_the_guest": 0}, "lowest_empty_orbital": {"eV": 6.08, "percent_on_the_guest": 3}}, "-1": {"nearest_atoms_Å": {"Al": [1.77, 1.78, 1.78], "N": [2.31]}, "largest_move_of_a_host_atom_Å": 0.15, "the_cell's_moment_μB": 0, "highest_filled_orbital": {"eV": 0.84, "percent_on_the_guest": 35}, "lowest_empty_orbital": {"eV": 6.32, "percent_on_the_guest": 0}}}}}, "structure": {"host": {"relaxed_in": "r²SCAN", "relaxed_by": "our DFT code", "cell": {"a": 10.17, "b": 6.315, "c": 7.464, "beta": 132.77}, "sites": [["In", "2a", 0, 0, 0], ["Al", "2a", 0.0872, 0, 0.6678], ["Al", "2a", 0.5008, 0, 0.0076], ["Al", "2a", 0.5767, 0, 0.6676], ["Al", "4b", 0.2497, 0.2528, 0.5039], ["Al", "4b", 0.3373, 0.2498, 0.1753], ["N", "2a", 0.2086, 0, 0.0022], ["N", "2a", 0.277, 0, 0.6695], ["N", "2a", 0.6919, 0, 0.0059], ["N", "2a", 0.7506, 0, 0.6437], ["N", "4b", 0.0273, 0.2674, 0.1858], ["N", "4b", 0.439, 0.2528, 0.5054]], "starting_structure": "an ordered model of a disordered alloy, made by putting other elements into a structure from the Materials Project or the Crystallography Open Database and relaxing it with the learned potential PET-OMat"}, "defect_in_r²SCAN": {"supercell_vectors_Å": [[-5.07, 6.315, 5.478], [5.07, 6.315, -5.478], [-5.1, 6.315, -5.481]], "the_16_nearest_atoms_from_the_guest_by_charge_Å": {"+1": [["N", 1.0, 0.0, -0.21], ["Al", -2.08, 0.0, -0.26], ["Al", 1.44, -1.63, 0.73], ["Al", 1.44, 1.64, 0.73], ["Al", 1.31, 0.0, -2.13], ["N", -1.94, -1.5, 0.77], ["N", -1.94, 1.5, 0.77], ["N", -1.87, 0.0, -2.11], ["N", 0.7, -1.56, 2.49], ["N", 0.7, 1.56, 2.49], ["Al", -1.22, -1.55, 2.48], ["Al", -1.22, 1.56, 2.48], ["N", 0.92, -3.14, -0.24], ["N", 0.92, 3.15, -0.25], ["In", -1.19, -3.14, -0.27], ["In", -1.19, 3.14, -0.27]], "-1": [["Al", -0.52, 0.0, 1.67], ["Al", -0.57, 1.46, -0.81], ["Al", -0.57, -1.46, -0.81], ["N", -1.31, 0.0, -1.9], ["N", -1.32, 1.63, 0.97], ["N", -1.32, -1.63, 0.97], ["N", 1.33, 1.73, -0.83], ["N", 1.33, -1.73, -0.83], ["N", 1.43, 0.0, 1.87], ["In", 1.92, 0.0, -1.82], ["Al", 1.94, 1.6, 0.93], ["Al", 1.94, -1.6, 0.93], ["Al", -3.19, -1.58, 0.92], ["Al", -3.19, 1.58, 0.92], ["Al", -3.21, 0.0, -1.82], ["Al", -0.67, 3.17, 1.82]]}}}, "notes": {"on all the methods": ["Charges from +1 to −1 were calculated, in a supercell of 64 atoms whose images lie 9.8 Å apart. There, at one mean-value k-point, away from Γ, VASP relaxed 66 defect structures with PBEsol, and then, with r²SCAN, the best at each charge that the defect held. A relaxation stops, often at its first step in the second functional, once it is predicted to gain under 4 meV more in the first or 8 meV in the second (16 after its first step), and that gain is counted. One that runs out of steps may have up to 50 meV left. The size correction (after Kumagai and Oba) uses a static permittivity of 8.3 to 9.5 by axis. Of the structures in PBEsol, 24 began from random places, at charges of +1 and −1. Where PBEsol left other forms near the best there, the lowest few were relaxed in r²SCAN too. Last, three in PBEsol began from the best structure of a nearby charge. That stage found no clearly lower state that is counted.", "Only its likeliest places and some random ones were calculated, so a lower one may have been missed.", "Only the nearest neighbours are listed, so longer bonds may be left out.", "Every value leaves out spin–orbit coupling, which in r²SCAN hardly changes the host's gap.", "The host was relaxed with its symmetry kept. On a coarser k-mesh that both codes took, VASP's gap with the supercell's PAW files differs from our DFT code's in HSE06 by −0.011 eV (−0.2%), and in DD-RSH-CAM by −0.041 eV (−0.8%). The conduction-band bottom is set by our DFT code's gap, so depths below it from VASP's cells would change by as much against VASP's own.", "DD-RSH-CAM's share of exact exchange comes from the electronic permittivity in r²SCAN, and wasn't made self-consistent. Fitted to the screening in the random-phase approximation on r²SCAN's bands, its inverse range is 1.43 Å⁻¹.", "The search can still miss a lower structure. In 91 settled defects of a random sample, twelve further random starting structures at each charge that they held lowered the least energy at some Fermi level by over 0.1 eV in 11, in r²SCAN's first supercell. The median of those falls was 0.4 eV (17% of the gap), and the largest 1.9 eV. Counting unstable charges too, 27 of 424 states fell by over 0.1 eV. This record's values include no such further random structures.", "To scale any error here, 0.1 eV is 2.2% of this crystal's gap in HSE06. The tests and other runs of ours that the methods' notes cite mostly used earlier builds of the programs."], "on r²SCAN": ["Aligned by the mean electrostatic potential, HSE06's valence-band top lies 0.63 eV below r²SCAN's, and its conduction-band bottom 0.09 eV above r²SCAN's, whose gap is 3.81 eV with the supercell's settings. Unless it is said below, a deep level stays put while those edges move, so its depth changes by that edge's shift.", "With r²SCAN, VASP also relaxed the states that are stable or nearly so in a larger supercell, of 128 atoms whose images lie 12.0 Å apart, and corrected them likewise. That changed their energies by +0.01 eV at +1, −0.01 eV at 0 and +0.02 eV at −1. The results include those changes, while the structures are the first cell's. Any other charge takes the change of the nearest one that was repeated. Counting from the valence-band top, the first cell alone gave (+1/−1) at 3.20 eV.", "The level (+1/−1) takes more than one electron at once (negative U), and there the charge 0 lies 0.89 eV higher with its electron self-trapped (and its self-interaction taken out).", "At a charge of +1, it has 1 N at 1.02 Å, and one Al atom has moved 0.8 Å away from it. At a charge of −1, it has 3 Al at 1.76 Å.", "These further numbers aren't settled. The distortion that traps the electron costs 1.95 eV, so that its light would peak at 2.14 eV.", "With the Fermi level at the valence-band top, the formation energy is 3.18 eV at a charge of 0. By these runs that charge is never stable.", "H₂ is taken as no richer than at 1000 K and 1 bar, and all else is at 0 K. With the Fermi level less than 0.92 eV above the valence-band top its energy is below zero, so it would form until it had pushed the Fermi level back.", "HSE06 often makes so wide a gap too narrow, by a few tenths of an eV or, in the widest, by over 2 eV, so levels may lie further from one edge or both than is given, and one just inside the true gap may be missed. The edges' error also passes into the formation energies of charged states, and of those with a shallow or localised carrier.", "The chemical potentials rest on energies at 0 K in r²SCAN, by our DFT code, of the elements, the host and any competing phases, each relaxed within its symmetry and searched for lower magnetic states in small cells. Those phases were picked from lists of known and predicted crystals by earlier calculations and learned potentials' estimates, so one may have been missed. Unmeasured cells that seem to be only the host with a little of the guest weren't counted."], "on HSE06": ["Our DFT code then relaxed the perfect cell and four of the defect's structures in HSE06, on the same lattice. The perfect cell's atoms moved by up to 0.01 Å, which gained 0.01 eV, and the defect's structures were given the same moves beforehand. The valence-band top and the gap of 4.54 eV are HSE06's by our DFT code for the crystal's own cell, whose atoms were relaxed likewise, but on a k-mesh and with its symmetry kept. That widened the gap by 0.01 eV.", "At each structure's end our DFT code searched for a lower electronic state, with the net spin free. The atoms were held in that search, so it can miss a state that is lower only once they have moved. For the states that count it found none more than 0.03 eV lower.", "With r²SCAN, VASP also relaxed the states that are stable or nearly so in a larger supercell, of 128 atoms whose images lie 12.0 Å apart, and corrected them likewise. That changed their energies by +0.01 eV at +1, −0.01 eV at 0 and +0.02 eV at −1. HSE06 wasn't run in that cell, and its energies at those charges are given the same changes. Any other charge takes the change of the nearest one that was repeated.", "As the Fermi level rises through the gap, the defect's charge goes from +1 to −1. (+1/−1) lies 3.20 eV above the valence-band top and 1.34 eV below the conduction-band bottom. It takes more than one electron at once (negative U), and there the charge 0 lies 1.29 eV higher by a hydrogen-like estimate.", "Counting from the valence-band top, the study from r²SCAN's energies, in HSE06's gap of 4.53 eV on r²SCAN's structure, has (+1/−1) at 3.21 eV.", "At a charge of +1, it has 1 N at 1.02 Å, and one Al atom has moved 0.9 Å away from it. At a charge of −1, it has 3 Al at 1.78 Å.", "The defect's own relaxation in HSE06 gained 0.01 eV at +1, 0.00 eV at 0 and 0.01 eV at −1.", "From H₂ gas at 1000 K and 1 bar, whatever else that would form, H⁺ costs −0.94 eV with the Fermi level at the valence-band top.", "HSE06 often makes so wide a gap too narrow, by a few tenths of an eV or, in the widest, by over 2 eV, so levels may lie further from one edge or both than is given, and one just inside the true gap may be missed."], "on DD-RSH-CAM": ["Our DFT code then relaxed the perfect cell and four of the defect's structures in DD-RSH-CAM, on the same lattice. The perfect cell's atoms moved by up to 0.01 Å, which gained 0.01 eV, and the defect's structures were given the same moves beforehand. The valence-band top and the gap of 5.22 eV are DD-RSH-CAM's by our DFT code for the crystal's own cell, whose atoms were relaxed likewise, but on a k-mesh and with its symmetry kept. That widened the gap by 0.01 eV. DD-RSH-CAM's share of exact exchange falls from 100% at short range to 22% at long range, which is the inverse of the crystal's electronic permittivity, and is half way between at 0.3 Å.", "At each structure's end our DFT code searched for a lower electronic state, with the net spin free. The atoms were held in that search, so it can miss a state that is lower only once they have moved. For the states that count it found none more than 0.03 eV lower.", "With r²SCAN, VASP also relaxed the states that are stable or nearly so in a larger supercell, of 128 atoms whose images lie 12.0 Å apart, and corrected them likewise. That changed their energies by +0.01 eV at +1, −0.01 eV at 0 and +0.02 eV at −1. DD-RSH-CAM wasn't run in that cell, and its energies at those charges are given the same changes. Any other charge takes the change of the nearest one that was repeated.", "As the Fermi level rises through the gap, the defect's charge goes from +1 to −1. (+1/−1) lies 3.81 eV above the valence-band top and 1.40 eV below the conduction-band bottom. It takes more than one electron at once (negative U), and there the charge 0 lies 1.35 eV higher by a hydrogen-like estimate.", "Counting from the valence-band top, the study from r²SCAN's energies, in HSE06's gap of 4.5 eV, has (+1/−1) at 3.21 eV. That puts (+1/−1) 1.32 eV below HSE06's conduction-band bottom.", "At a charge of +1, it has 1 N at 1.01 Å, and one Al atom has moved 0.9 Å away from it. At a charge of −1, it has 3 Al at 1.78 Å.", "The defect's own relaxation in DD-RSH-CAM gained 0.01 eV at +1, 0.01 eV at 0 and 0.01 eV at −1.", "From H₂ gas at 1000 K and 1 bar, whatever else that would form, H⁺ costs −1.64 eV with the Fermi level at the valence-band top."]}, "run_times": ["HSE06 single point, with a search for lower states, in our DFT code (64 atoms): 257 s on 8 vCPUs (Intel Xeon).", "HSE06 relaxation, with a search for lower states, in our DFT code, 5 runs (64 to 65 atoms): 150 to 1,388 s each on 8 vCPUs (AMD EPYC, Intel Xeon).", "HSE06 band edges of the host in our DFT code (16 atoms): 20 s on 16 vCPUs (AMD EPYC).", "HSE06 relaxation of the host's own cell in our DFT code (16 atoms): 82 s on 8 vCPUs (Intel Xeon).", "HSE06 band edges of the host in our DFT code (16 atoms): 69 s on 8 vCPUs (Intel Xeon).", "DD-RSH-CAM single point, with a search for lower states, in our DFT code (64 atoms): 163 s on 8 vCPUs (AMD EPYC).", "DD-RSH-CAM relaxation, with a search for lower states, in our DFT code, 5 runs (64 to 65 atoms): 239 to 1,652 s each on 8 vCPUs (AMD EPYC, Intel Xeon).", "DD-RSH-CAM band edges of the host in our DFT code (16 atoms): 29 s on 16 vCPUs (AMD EPYC).", "DD-RSH-CAM relaxation of the host's own cell in our DFT code (16 atoms): 123 s on 8 vCPUs (Intel Xeon).", "DD-RSH-CAM band edges of the host in our DFT code (16 atoms): 55 s on 8 vCPUs (Intel Xeon).", "HSE06 single point of a reference in our DFT code (2 atoms): 5 s on 8 vCPUs (AMD EPYC).", "DD-RSH-CAM single point of a reference in our DFT code (2 atoms): 52 s on 8 vCPUs (Intel Xeon).", "r²SCAN single point, with a search for lower states, in our DFT code, 3 runs (64 to 65 atoms): 69 to 94 s each on 8 vCPUs (AMD EPYC, Intel Xeon).", "r²SCAN single point of a reference in our DFT code (2 atoms): 4 s on 8 vCPUs (AMD EPYC).", "G₀W₀ of the host in our DFT code (16 atoms): 14 s on 16 vCPUs (AMD EPYC).", "G₀W₀ of a doped supercell in our DFT code, 2 runs (65 atoms): 158 to 173 s each on 16 vCPUs (Intel Xeon)."]}